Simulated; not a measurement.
{"formula": "BaSrMo2O6", "space_group": "I4/mmm", "property": "relaxed structure and formation energy", "method": {"name": "r²SCAN+U (U = 2.7 eV on Mo)", "program": "our DFT code", "known_error": "On oxides and halides with a U in our tests, it missed measured formation enthalpies by 0.03 eV per atom and volumes by 1% on average. Its competing phases and elements may have used any of our builds. Put on one zero, their energies agreed within 0.13 meV per atom in nine of ten, but about one magnetic run in fifty ended in another state."}, "notes": ["A learned potential took the relaxation's first steps, and DFT finished it. No distortion of lower symmetry was looked for, except any that an order of spins or orbitals brings, so the crystal may be unstable against one.", "The hull is built from a list of measured and predicted phases of these elements, in the same method. Most of those were relaxed by a learned potential and then loosely by DFT, which in a few left the potential's cell as it was.", "The energies of the metals with a U, and of O₂, F₂ and Cl₂, each have a shift that is fitted to measured formation enthalpies.", "A label such as O1 counts that element's sites, in the structure's order.", "The formation energy is relative to bcc Ba, fcc Sr (ferromagnetic in r²SCAN, unlike the real metal; the moments lower that metal by about 8 meV per Sr atom), Mo's fitted energy and O₂'s fitted energy.", "In r²SCAN+U, our DFT code puts Mo₂O₃, of which our lists have no measured sample, 0.2 eV per Mo below a mixture of Mo and MoO₂, with the metal at its fitted energy. VASP, whose U acts on other orbitals, puts it 0.1 eV above. So the energy of a reaction in which trivalent Mo changes its valence is unsure by a few tenths of an eV per Mo, which can bear on the energy above the hull. The U also works against Mo–Mo bonds, and removes the pairs of MoO₂'s measured structure.", "r²SCAN+U can choose the wrong magnetic order, or give one to a crystal that really has none.", "With a U, an order of the d orbitals can distort a crystal far more than it really does."], "caution": "Some of these results are doubtful; see the notes after them.", "values": {"formation_energy_eV_per_atom": -2.609, "energy_above_hull_meV_per_atom": 31, "band_gap_eV": 0.0, "states_at_fermi_level_per_eV_per_atom": 0.14, "unenhanced_sommerfeld_coefficient_mJ_per_K2_per_mol_of_atoms": 0.32, "density_g_per_cm3": 6.43, "volume_Å3_per_atom": 13.24, "magnetic_order": "antiferromagnetic", "kind_of_order_is_decided_in_this_method": false, "net_moment_μB_per_formula_unit": 0.0, "dimensions_of_bonding": 3, "is_polar": false, "nearest_neighbours_Å": {"Mo–O": 1.97, "Ba–O": 2.84, "Sr–O": 2.84}, "neighbours": {"Ba": "12 O (8 at 2.84 and 4 at 2.90 Å) [BaO₁₂ cuboctahedron]", "Sr": "12 O (8 at 2.84 and 4 at 2.90 Å) [SrO₁₂ cuboctahedron]", "Mo": "6 O (2 at 1.97 and 4 at 2.05 Å) [MoO₆ octahedron]", "O1": "2 Mo at 1.97 Å (180° apart), 2 Ba at 2.90 Å and 2 Sr at 2.90 Å", "O2": "2 Mo at 2.05 Å (180° apart), 2 Ba at 2.84 Å and 2 Sr at 2.84 Å"}, "shortest_distances_of_other_pairs_Å": {"Ba–Mo": 3.5, "Sr–Mo": 3.5, "Ba–Sr": 3.94, "Mo–Mo": 3.94}, "lowest_mixture_of_other_formulas": [{"formula": "BaMoO3", "space_group": "P4/mmm", "share_of_atoms": 0.5, "formation_energy_eV_per_atom": -2.641, "structure_is_by_analogy": true}, {"formula": "SrMoO3", "space_group": "P-1", "share_of_atoms": 0.5, "formation_energy_eV_per_atom": -2.637, "structure_is_from": "the Materials Project"}], "energy_above_that_mixture_meV_per_atom": 31}, "structure": {"cell": {"a": 5.798, "c": 7.875}, "sites": [["Ba", "2a", 0, 0, 0], ["Sr", "2b", 0, 0, 0.5], ["Mo", "4d", 0, 0.5, 0.25], ["O", "4c", 0, 0.5, 0], ["O", "8f", 0.25, 0.25, 0.25]], "relaxed_in": "r²SCAN+U (U = 2.7 eV on Mo)", "before_relaxation": {"source": "a calculated one from the Materials Project", "space_group": "Fm-3m", "cell": {"a": 8.234}, "sites": [["Ba", "4a", 0, 0, 0], ["Sr", "4b", 0.5, 0.5, 0.5], ["Mo", "8c", 0.25, 0.25, 0.25], ["O", "24d", 0, 0.25, 0.25]]}}, "notes_on_the_results": {"notes": ["The states at the Fermi level are averaged over about 0.1 eV. Its bands overlap so little that this average may be what gives it most of them, so they and the Sommerfeld coefficient are only rough.", "The crystal's relaxation began in space group Fm-3m with 10 atoms in the primitive cell, and didn't keep that symmetry.", "Through its 12 O, Ba shares faces with 6 Sr and 8 Mo, and corners with 12 Ba. Through its 12 O, Sr shares faces with 6 Ba and 8 Mo, and corners with 12 Sr. Through its 6 O, Mo shares faces with 4 Ba and 4 Sr, and corners with 6 Mo (Mo–O–Mo 180°).", "No other structure of this formula was found to lie lower.", "The magnetic order is undecided, since a last start reached a state below the one that is given, and no other orders were tried there.", "Relaxed from bonds that are long and short in turn from ion to ion, which the starting structure's symmetry forbids, the crystal reaches a state with opposed spins that lies 99 meV per Mo below the state that is given, with a gap of about 0.9 eV. That shifts atoms by up to 0.04 Å, and the gain includes any tilts or other moves that come with it. So it would distort, and the values are the undistorted crystal's.", "Occupations of the d shells' natural orbitals, out of 1 for each spin, with U = 2.7 eV on Mo: Mo, majority 0.97, 0.68 × 2, 0.34, 0.33 and minority 0.31 × 2, 0.22 × 3.", "The electrons with a U may settle in several states, and this is the lowest that a search found in this cell. The orbitals with a U have less symmetry than the starting structure, and the atoms were free to follow.", "It has no gap, as the valence and conduction bands overlap, by at least 0.04 eV.", "The crystal comes out as a metal with its U, which suits insulators: a U favours moments, and an order of charges or orbitals that would open a gap can be missed."]}, "run_times": {"relaxation_and_ground_state": ["The learned potential PET-MAD, first guess at the structure, which DFT may not use (10 atoms): 10 s on 4 vCPUs (AMD EPYC).", "Our DFT code, r²SCAN+U single point, 43 runs: from 5 s (10 atoms, 6×6×6 k-mesh, light settings) to 34 s (20 atoms, 36 k-points, spin-polarised) on 4 vCPUs (AMD EPYC), summing to 13 min.", "Our DFT code, r²SCAN+U single point, 8 runs (spin-polarised): from 9 s (20 atoms, 108 k-points, light settings) to 24 s (20 atoms, 360 k-points) on 16 vCPUs (AMD EPYC), summing to 2.0 min.", "Our DFT code, r²SCAN+U search for the lowest filling of the orbitals, 6 runs (spin-polarised, light settings): from 11 s to 8.5 min (both of those: 20 atoms, 8 k-points) on 4 vCPUs (AMD EPYC), summing to 20 min.", "Our DFT code, r²SCAN+U relaxation, 17 runs (spin-polarised): from 10 s (10 atoms, 7×7×7 k-mesh, 2 steps) to 55 s (20 atoms, 150 k-points, 7 steps) on 16 vCPUs (AMD EPYC), summing to 7.3 min.", "Our DFT code, r²SCAN+U relaxation (10 atoms, 5×5×5 k-mesh, spin-polarised, 6 steps): 30 s on 4 vCPUs (AMD EPYC).", "Our DFT code, r²SCAN+U single point, 13 runs (spin-polarised, light settings): from 8 s (10 atoms, 5×5×5 k-mesh) to 2.1 min (10 atoms, 192 k-points) on 4 vCPUs (AMD EPYC), summing to 6.0 min.", "Our DFT code, r²SCAN+U single point, 3 runs (20 atoms, spin-polarised): from 14 s (108 k-points, light settings) to 40 s (360 k-points) on 16 vCPUs (AMD EPYC), summing to 68 s.", "Our DFT code, r²SCAN+U relaxation, 3 runs (20 atoms, spin-polarised): from 2.1 min (150 k-points, 7 steps) to 23 min (150 k-points, 18 steps) on 16 vCPUs (AMD EPYC), summing to 28 min.", "Our DFT code, r²SCAN+U relaxation, with its SCF unconverged (20 atoms, 150 k-points, spin-polarised, 1 step): 1.7 min on 16 vCPUs (AMD EPYC).", "Our DFT code, r²SCAN+U single point with band energies, 4 runs (20 atoms, 360 k-points, spin-polarised): from 34 s (bands at 38 k-points) to 80 s (bands at 289 k-points) on 16 vCPUs (AMD EPYC), summing to 3.2 min.", "Together these used 14 vCPU-hours."]}}